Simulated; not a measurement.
{"formula": "CoP4O12", "space_group": "P-1", "property": "a calculation that gave no result", "of": {"calculation": "a fit to the energies of spin orders", "settings": {"transition": "Curie"}}, "method": {"name": "a fit to the energies of spin orders, for the crystal as relaxed in r²SCAN+U (U = 2.3 eV on Co)", "program": "The DFT code for the ground state"}, "notes": ["The remaining notes are on the crystal's structure and ground state.", "In our tests on oxides, the gap in r²SCAN with a U missed measured ones by 0.5 eV on average, and was about as often too wide as too narrow.", "r²SCAN+U can choose the wrong magnetic order, or give one to a crystal that really has none.", "With a U, an order of the d orbitals can distort a crystal far more than it really does."], "caution": "The crystal's structure or ground state is in some doubt; see the notes after the results.", "structure": {"cell": {"a": 4.948, "b": 9.394, "c": 10.382, "alpha": 72.81, "beta": 86.44, "gamma": 83.53}, "sites": [["Co", "1a", 0, 0, 0], ["Co", "1g", 0, 0.5, 0.5], ["P", "2i", 0.1523, 0.262, 0.103], ["P", "2i", 0.2658, 0.6217, 0.7189], ["P", "2i", 0.4662, 0.7246, 0.4505], ["P", "2i", 0.4782, 0.9747, 0.1993], ["O", "2i", 0.0625, 0.2011, 0.9961], ["O", "2i", 0.0917, 0.5223, 0.6799], ["O", "2i", 0.1048, 0.7229, 0.8004], ["O", "2i", 0.2215, 0.024, 0.8258], ["O", "2i", 0.2316, 0.3149, 0.537], ["O", "2i", 0.288, 0.4031, 0.0503], ["O", "2i", 0.3098, 0.6186, 0.4107], ["O", "2i", 0.3257, 0.9166, 0.1094], ["O", "2i", 0.3407, 0.7545, 0.5863], ["O", "2i", 0.3474, 0.137, 0.2036], ["O", "2i", 0.4176, 0.8898, 0.354], ["O", "2i", 0.4772, 0.46, 0.213]], "relaxed_in": "r²SCAN+U (U = 2.3 eV on Co)", "starting_structure": "a calculated one from the Alexandria database"}, "ground_state": {"method": "r²SCAN+U", "program": "dft", "energy_above_hull_meV_per_atom": 84, "magnetic_order": "ferrimagnetic", "kind_of_order_is_decided_in_this_method": false}, "notes_on_the_results": {"notes": ["The script that sets up and analyses its runs stopped with an error, which tells nothing about the crystal or the program.", "The remaining notes are on the crystal's structure and ground state.", "The crystal's relaxation moved far from the starting structure.", "The crystal's relaxation began in space group C2/m with 34 atoms in the primitive cell, and didn't keep that symmetry.", "The magnetic order is undecided, since the order that was lowest in rougher runs has no final run on this structure.", "The pattern of the opposed spins is in doubt, since the order that was lowest in rougher runs seems to lack a change of structure by which the ground state gained."]}, "run_times": {"this_calculation": ["r²SCAN+U single point, 18 runs (spin-polarised): from 14 s (34 atoms, 24 k-points) to 41 s (68 atoms, 18 k-points) on 16 vCPUs (AMD EPYC), summing to 9.3 min.", "UppASD, classical Heisenberg Monte Carlo temperature scan with the model's ground state, unfinished (2 spins and 1 coupling per cell, supercells of some thousands of spins): 11 s on 16 vCPUs (AMD EPYC).", "Together these used 2.5 vCPU-hours."]}}